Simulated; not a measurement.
{"material": "rutile TiO₂ with 2 Al for Ti and 1 O vacancy in 16 formula units, in the lowest arrangement found, as a (110) film clamped to the lattice of SnO₂", "wanted": "its permittivity, soft modes and gap, as a capacitor's dielectric", "series": ["rutile TiO₂ with 2 Al for Ti and 1 O vacancy in 16 formula units, in the lowest arrangement found, as a (110) film clamped to the lattice of an electrode: the electrode changes", "rutile TiO₂ with 2 Al for Ti and 1 O vacancy in 16 formula units, in the lowest arrangement found, as a (110) film strained towards the lattice of SnO₂: the share of the misfit changes", "rutile TiO₂ with 2 Al for Ti and 1 O vacancy in 16 formula units, in the lowest arrangement found, as a (hkl) film clamped to the lattice of SnO₂: the film's plane changes", "rutile TiO₂ with n times 2 Al for Ti and 1 O vacancy, in the lowest arrangement found, as a (110) film clamped to the lattice of SnO₂: the share changes"], "method": "Plane-wave PAW DFT in VASP 6.6.1 (a patched build, r10), at 0 K and without spin, in a neutral periodic cell, Ti₁₄Al₂O₃₁. It has a cutoff of 600 eV, mostly the GW potentials, a correction for Pulay stress, and 8 k-points, moved a quarter of a step off Γ. The learned potential PET-MAD relaxed all 44 distinct arrangements of the added and missing atoms, and the film keeps the stress-free cell's. It then searched for distortions from 33 shaken starts, and PBEsol relaxed its lowest 3 minima and went on from the lowest. The arrangements had two searches, of which the second and longer favoured symmetric ones, and replaced the first only if PBEsol put it 3 meV per formula unit lower. Each functional relaxed the atoms and the lattice itself, and went on downhill wherever a vibration at Γ was unstable, alone or with a strain, whose stiffness was taken from the learned potential. So only distortions with this cell's period were tried. The film is a bulk cell with no surfaces, which can stretch and shear out of its plane. Its strain is counted from the stress-free cell's lattice in the same functional, with the shear that its dopants' order gives it, and is positive in tension. The electrode gives only its lattice, which is relaxed in that functional without spin. The misfit is between the two crystals' lattices, each averaged to its ideal phase's symmetry. Force constants are by central differences: along all 138 directions in PBEsol, and along the soft and polar ones (27 in r²SCAN+rVV10 and 44 in the LDA) in the others, with PBEsol's between the rest. Optical permittivities and Born charges are by perturbation theory, which VASP doesn't have for meta-GGAs. So each permittivity that is labelled r²SCAN+rVV10 has that functional's structure and forces, but PBEsol's optical part and Born charges on that structure. For fields of 1 MV/cm, the atoms are relaxed at fixed strain under the field's forces on their zero-field Born charges, with the symmetry that the field leaves. Gaps are on a finer mesh through Γ. A hybrid's is for the r²SCAN+rVV10 structure, as PBEsol's gap there plus the hybrid's change from it on a coarse mesh. The dielectric-dependent hybrid is PBE0 with its share of exact exchange set to 1 over PBEsol's mean optical permittivity there.", "definitions": "Permittivities are relative and at fixed strain, for one domain with classical ions at 0 K, and have no part from moving walls, hopping defects or carriers. a, b and c are the conventional axes of the ideal rutile structure, as this cell deforms them. Where it shears them, values along a, b and c are along the three perpendicular directions that lie nearest to them. A mean is a third of the trace. A numerical range is for every force constant being 0.1 eV/Å² stiffer or softer, and a permittivity is given as over a value where a direction that carries a dipole is too flat to resolve. The permittivity between two fields is the change in electric displacement over the change in field, each applied to the relaxed cell. An axis's soft mode is the lowest transverse vibration that gives at least a tenth of the ions' permittivity along it, or else the one that gives most. Where several give about a tenth, a slight change in the forces can change which that is. Even with no strain, a film's plane can split equal vibrations, and so their share. A negative frequency is an imaginary one. A polar distortion is one that allows a polarisation which the ions on their ideal sites wouldn't, and may be only a dopant's off-centring. Shifts are from the nearest ideal sites, less the anions' mean shift. Their polarisation has no part from the electrons, and includes that of the atoms that move around a dopant or vacancy, which isn't ferroelectricity. Space groups hold within 0.012 Å, and coordinations are Hoppe's effective ones. A cell's framework is the bonds of the cations on Ti's sites, up to 1.3 times each one's mean length. The cell counts as its phase while it keeps most of the ideal framework's bonds, gains few others, and keeps roughly its shape, so it may be tilted, distorted, or rebuilt around a dopant.", "known_errors": ["Against measurements, where the first method is judged by marks that were set beforehand. In these checks alone, a cell with any polar distortion counts as having a 1/ε of 0, since none of the measured crystals is ferroelectric.", "1/ε of rutile, anatase, SnO₂ and GeO₂ at room temperature, in r²SCAN+rVV10, PBEsol and the LDA: 7 values are off by a mean 27%, 31% and 21%, or with signs −23%, −31% and −19% (mark 20%). That misses.", "1/ε of rutile, titanates and BaZrO₃ under 50 K, in r²SCAN+rVV10, PBEsol and the LDA: 6 values are off by a mean 32%, 49% and 31%, or with signs −27%, −49% and −2.7% (mark 20%). That misses.", "1/ε between undoped oxides or their axes, in r²SCAN+rVV10, PBEsol and the LDA: 20 changes are off by 23%, 24% and 26% of their mean size (mark 50%); the sign is right in 20, 20 and 20 of 20 (mark 80%). That passes. Scored again afterwards, with each polar cell's own permittivity: 20 changes are off by 24%, 26% and 26% of their mean size; the sign is right in 20, 19 and 20 of 20.", "1/ε with doping or alloying, in rutile, perovskites and MgO, where Al in rutile has only a sign, in r²SCAN+rVV10, PBEsol and the LDA: 7 changes are off by 132%, 122% and 136% of their mean size (mark 50%); the sign is right in 8, 5 and 7 of 10 (mark 80%). That misses. Scored again afterwards, with each polar cell's own permittivity: 7 changes are off by 62%, 72% and 63% of their mean size; the sign is right in 8, 6 and 7 of 10.", "Anatase's soft mode under strain, with no measurement on strained rutile, in r²SCAN+rVV10, PBEsol and the LDA: 3 changes are off by 113%, 121% and 62% of their mean size (mark 50%); the sign is right in 3, 3 and 3 of 3 (mark 100%). That misses.", "SrTiO₃'s permittivity between ±1 MV/cm at room temperature, from a fit that is probably extrapolated, and which of two directions in rutile a field lowers more, in r²SCAN+rVV10, PBEsol and the LDA: 1 value is off by 39%, 54% and 17%, or with signs 39%, 54% and 17% (mark 30%); the sign is right in 1, 1 and 1 of 1 (mark 100%). That misses.", "Undoped oxides' soft modes at room temperature, in r²SCAN+rVV10, PBEsol and the LDA: 11 values are off by a mean 17%, 27% and 15%, or with signs −14%, −27% and −9% (mark 15%). That misses.", "Lattice constants from rutile to RuO₂, IrO₂ and SnO₂, in r²SCAN+rVV10, PBEsol and the LDA: 6 changes are off by 10%, 17% and 16% of their mean size (mark 20%); the sign is right in 6, 6 and 6 of 6 (mark 100%). That passes.", "Undoped oxides' lattice constants at room temperature, in r²SCAN+rVV10, PBEsol and the LDA: 12 values are off by a mean 0.2%, 0.3% and 1.2%, or with signs −0.2%, −0.3% and −1.2% (mark 0.5%). That passes.", "Undoped oxides' optical permittivity, which for the first method is PBEsol's on its structure, in r²SCAN+rVV10, PBEsol and the LDA: 7 values are off by a mean 15%, 16% and 15%, or with signs 15%, 16% and 15% (mark 10%). That misses.", "Undoped oxides' gaps, mostly optical ones, in HSE06, the dielectric-dependent hybrid, r²SCAN+rVV10, PBEsol and the LDA: 18 values are off by a mean 8%, 6%, 29%, 42% and 40%, or with signs −2.6%, 3.0%, −29%, −42% and −40% (mark 10%); 11 changes are off by 38%, 20%, 38%, 48% and 43% of their mean size (mark 50%); the sign is right in 10, 11, 10, 9 and 10 of 11 (mark 80%). That passes.", "Undoped rutile TiO₂ is much too soft here. Its permittivity in r²SCAN+rVV10 is about 270 along a and 440 along c, against a measured 90 and 167 at room temperature, and 115 and 251 at 4 K (Samara and Peercy). So it probably turns polar too readily with strain or dopants. In PBEsol even the stress-free crystal distorts, by its vibration at (½, ½, ¼), which the real one doesn't.", "A ferroelectric cell's permittivity is that of one frozen domain. So a dopant or strain that makes it more polar can lower it here, and yet raise it at room temperature, by bringing the Curie point nearer. No such permittivity has a check against measurements.", "A finer k-mesh moved a soft mode's force constant by up to 0.1 eV/Å² in rutile, anatase and SrTiO₃, which is about 3% of a permittivity of 100, and 30% of one of 1,000. Equivalent axes can differ by as much. Four cases were repeated whole on finer meshes, which moved their gaps by under 1%.", "In the first 63 repeats in Quantum ESPRESSO, with other potentials, PBEsol's 1/ε differed by a median 3%. Soft crystals differed more: KTaO₃'s permittivity was about 330 here and 2,500 there, and BaO's 109 and 75.", "A doped cell is one arrangement, and not an average over them. So the arrangement, and the cell's shape, can decide the sign of a change, and of a trend with the share.", "The learned potential slightly favours polar forms. Of the first 135 cells that were searched again from another seed, two ended lower, by 1 and 4 meV per formula unit. "], "doubts": ["Some of these results are doubtful; see the notes after them."], "static_permittivity_along_a_b_c": {"r²SCAN+rVV10": [58.3, 51.3, 107], "PBEsol": [42.3, 39.1, 83.5], "LDA": [50.0, 50.3, 326]}, "principal_static_permittivities": {"r²SCAN+rVV10": [37.0, 70.0, 109], "PBEsol": [37.0, 44.0, 84.0], "LDA": [34.2, 63.9, 328]}, "optical_permittivity_along_a_b_c": {"PBEsol on the r²SCAN+rVV10 structure": [5.81, 5.78, 6.57], "PBEsol": [5.67, 5.63, 6.34], "LDA": [5.84, 5.79, 6.72]}, "normal to the film": {"static_permittivity's_numerical_range": {"r²SCAN+rVV10": [36.5, 38.5], "PBEsol": [36.2, 39.3], "LDA": [33.8, "no upper bound"]}, "permittivity_between_fields_of_±1_MV_per_cm": {"r²SCAN+rVV10": 37.5, "LDA": 35.7}, "polarisation_gained_in_each_field_uC_per_cm2": {"r²SCAN+rVV10": [3.2, 3.26], "PBEsol": [3.19, 3.25], "LDA": [3.02, 3.13]}, "energy_stored_in_each_field_J_per_cm3": {"r²SCAN+rVV10": [1.59, 1.63], "PBEsol": [1.59, 1.63], "LDA": [1.5, 1.58]}}, "soft_mode_along_a_b_c_per_cm": {"r²SCAN+rVV10": [70, 70, 56], "PBEsol": [95, 95, 58], "LDA": [73, 73, 27]}, "its_share_of_the_ions'_permittivity": {"r²SCAN+rVV10": [0.26, 0.22, 0.22], "PBEsol": [0.1, 0.16, 0.27], "LDA": [0.25, 0.16, 0.39]}, "the_cell's_lowest_and_highest_optical_vibration_per_cm": {"PBEsol": [42, 871]}, "gap_eV": {"r²SCAN+rVV10": 2.51, "PBEsol": 2.24, "LDA": 2.09, "HSE06": 3.7, "dielectric-dependent hybrid": 3.64}, "dielectric-dependent_hybrid's_share_of_exact_exchange": 0.165, "space_group": {"r²SCAN+rVV10": "P1, with a polar distortion", "PBEsol": "P1, with a polar distortion", "LDA": "P1, with a polar distortion"}, "a_b_c_A": {"r²SCAN+rVV10": [4.58, 4.543, 3.201], "PBEsol": [4.594, 4.545, 3.212], "LDA": [4.543, 4.498, 3.192]}, "angles_deg": {"r²SCAN+rVV10": [89.9, 89.9, 93.6], "PBEsol": [89.9, 89.9, 93.9], "LDA": [90.0, 90.0, 94.1]}, "volume_per_formula_unit_A3": {"r²SCAN+rVV10": 33.24, "PBEsol": 33.45, "LDA": 32.53}, "mean_polar_shift_of_Ti_along_a_b_c_A": {"r²SCAN+rVV10": [0.025, 0.042, 0.027], "PBEsol": [0.018, 0.05, 0.034], "LDA": [0.027, 0.041, 0.009]}, "as_a_film": {"normal_along_a_b_c": [0.7, 0.71, 0.0], "electrode's_a_c_A": {"r²SCAN+rVV10": [4.747, 3.201], "PBEsol": [4.769, 3.211], "LDA": [4.724, 3.192]}, "strain_of_a_c_that_sets_the_plane_percent": {"r²SCAN+rVV10": [3.92, 8.85], "PBEsol": [4.13, 9.5], "LDA": [4.15, 9.6]}, "mean_stress_in_the_plane_GPa": {"r²SCAN+rVV10": 16.6, "PBEsol": 14.6, "LDA": 17.4}, "energy_over_the_stress-free_cell_meV_per_formula_unit": {"r²SCAN+rVV10": 304.6, "PBEsol": 305.5, "LDA": 345.6}}, "what_explains_them_in_r²SCAN+rVV10": {"by_element": {"Al": {"mean_bond_A": 1.947, "shortest_bond_A": 1.905, "coordination": 5.8, "largest_shift_A": 0.13, "mean_PBEsol_born_charge_along_a_b_c_e": [3.84, 3.6, 3.77]}, "Ti": {"mean_bond_A": 1.914, "shortest_bond_A": 1.749, "coordination": 4.5, "largest_shift_A": 0.43, "mean_PBEsol_born_charge_along_a_b_c_e": [5.07, 5.07, 5.91]}, "O": {"largest_shift_A": 0.27, "mean_PBEsol_born_charge_along_a_b_c_e": [-2.54, -2.52, -2.91]}}, "framework's_bonds": {"ideal": 93, "lost": 5, "new": 0}, "cations_on_the_sites_beside_each_anion_vacancy": ["Ti Ti Ti"], "valence_edge": {"over_the_mean_potential_at_the_oxygen_cores_eV": 122.59, "elements'_shares": {"O": 0.99}}, "conduction_edge": {"over_the_mean_potential_at_the_oxygen_cores_eV": 125.1, "elements'_shares": {"Ti": 0.92, "O": 0.07}}}, "changes": {"from": "rutile TiO₂ with 2 Al for Ti and 1 O vacancy in 16 formula units, in the lowest arrangement found, as a (110) film at 0% biaxial strain", "1000 over the static permittivity normal to the film": {"r²SCAN+rVV10": 18.9, "PBEsol": 20.4, "LDA": 18.6, "methods_agree_on_the_sign": "yes"}, "1000 over the mean static permittivity": {"r²SCAN+rVV10": 11.2, "PBEsol": 12.4, "LDA": 2.0, "methods_agree_on_the_sign": "yes"}, "the permittivity between fields of ±1 MV/cm normal to the film": {"r²SCAN+rVV10": -64.5, "PBEsol": -88.6, "LDA": -52.4, "methods_agree_on_the_sign": "yes"}, "the gap, in eV": {"r²SCAN+rVV10": 0.2, "PBEsol": 0.23, "LDA": 0.16, "HSE06": 0.19, "dielectric-dependent hybrid": 0.34, "methods_agree_on_the_sign": "yes"}}, "r²SCAN+rVV10_structure": {"cell_A": [[4.453, 4.381, 6.41], [4.453, 4.381, -6.394], [-4.702, 4.702, -6.402]], "fractional_positions": {"Al": "0.1192 0.3626 0.9964; 0.3586 0.1227 0.9991", "Ti": "0.0056 0.9935 0.0155; 0.1290 0.8757 0.4821; 0.9751 0.5213 0.4597; 0.3728 0.6250 0.4777; 0.2575 0.2357 0.5413; 0.6505 0.3471 0.5344; 0.4687 0.0307 0.4418; 0.8961 0.0957 0.5357; 0.2858 0.7391 0.9983; 0.6270 0.9240 0.9965; 0.4746 0.4822 0.9950; 0.9219 0.6274 0.0023; 0.7331 0.2912 0.9966; 0.7752 0.7241 0.5423", "O": "0.0911 0.0990 0.4925; 0.2310 0.2625 0.7073; 0.4642 0.0376 0.7136; 0.0124 0.4839 0.2968; 0.1224 0.5866 0.0115; 0.2766 0.2210 0.2828; 0.1379 0.1522 0.9864; 0.3300 0.3468 0.9845; 0.5978 0.1132 0.0106; 0.0289 0.9590 0.8049; 0.2924 0.7266 0.8074; 0.1526 0.6484 0.5104; 0.3476 0.8484 0.5043; 0.5303 0.4877 0.8041; 0.2089 0.7779 0.1987; 0.3933 0.4084 0.4916; 0.5891 0.6019 0.4898; 0.7677 0.2191 0.8040; 0.4834 0.5318 0.1803; 0.6572 0.1456 0.5109; 0.8535 0.3392 0.5168; 0.7106 0.3076 0.1776; 0.9784 0.0088 0.1981; 0.7499 0.7499 0.7166; 0.9666 0.5275 0.7043; 0.5019 0.9935 0.2851; 0.4071 0.9083 0.0112; 0.7767 0.7181 0.2925; 0.8250 0.8363 0.9889; 0.9179 0.3962 0.0108; 0.8945 0.9064 0.4910"}}, "notes_on_the_results": {"doubts": ["In the LDA a vibration that carries a dipole is so soft that the static permittivity normal to the film is uncertain by more than 20%.", "The dopants have one of several orientations to the film, the same at every strain. In the stress-free cell, PBEsol's permittivity is 160 normal to this plane, and 71.0 to 160 over the planes that are equivalent without dopants or distortions.", "In r²SCAN+rVV10, PBEsol and the LDA the cell is polar, so its permittivity may be a frozen ferroelectric's, and far from that at room temperature."]}, "run_times": ["a search with the learned potential PET-MAD, 3 runs (12 to 47 atoms): 35 to 480 s each on 16 vCPUs (AMD EPYC).", "a search with the learned potential PET-MAD (47 atoms): 489 s on 32 vCPUs (AMD EPYC).", "PBEsol relaxation in VASP, 11 runs (47 atoms): 439 to 1,213 s each on 32 vCPUs (AMD EPYC, Intel Xeon).", "PBEsol forces on displaced atoms in VASP, 36 runs (47 atoms): 895 to 2,629 s each on 32 vCPUs (AMD EPYC, Intel Xeon).", "PBEsol relaxation in VASP (12 atoms): 206 s on 16 vCPUs (Intel Xeon).", "r²SCAN+rVV10 relaxation in VASP, 4 runs (47 atoms): 1,656 to 1,825 s each on 32 vCPUs (AMD EPYC).", "PBEsol permittivity and Born charges by perturbation theory in VASP, 3 runs (47 atoms): 2,628 to 4,740 s each on 32 vCPUs (AMD EPYC).", "r²SCAN+rVV10 forces on displaced atoms in VASP, 21 runs (47 atoms): 873 to 2,181 s each on 32 vCPUs (AMD EPYC, Intel Xeon).", "r²SCAN+rVV10 relaxation in VASP (12 atoms): 706 s on 16 vCPUs (AMD EPYC).", "r²SCAN+rVV10 relaxation under constant forces in VASP, 4 runs (47 atoms): 971 to 2,638 s each on 32 vCPUs (AMD EPYC, Intel Xeon).", "r²SCAN+rVV10 levels on a fine mesh in VASP (47 atoms): 1,276 s on 32 vCPUs (AMD EPYC).", "PBEsol relaxation under constant forces in VASP, 2 runs (47 atoms): 838 to 842 s each on 32 vCPUs (AMD EPYC).", "PBEsol levels on a fine mesh in VASP, 3 runs (47 atoms): 510 to 1,265 s each on 32 vCPUs (AMD EPYC).", "LDA relaxation in VASP, 3 runs (47 atoms): 895 to 1,261 s each on 32 vCPUs (AMD EPYC, Intel Xeon).", "LDA forces on displaced atoms in VASP, 12 runs (47 atoms): 435 to 2,006 s each on 32 vCPUs (AMD EPYC, Intel Xeon).", "LDA relaxation in VASP (12 atoms): 656 s on 16 vCPUs (AMD EPYC).", "LDA permittivity and Born charges by perturbation theory in VASP (47 atoms): 2,626 s on 32 vCPUs (AMD EPYC).", "LDA relaxation under constant forces in VASP, 2 runs (47 atoms): 861 to 987 s each on 32 vCPUs (AMD EPYC).", "LDA levels on a fine mesh in VASP (47 atoms): 813 s on 32 vCPUs (AMD EPYC).", "HSE06 single point in VASP, 2 runs (47 atoms): 1,596 to 1,633 s each on 32 vCPUs (AMD EPYC).", "dielectric-dependent hybrid single point in VASP (47 atoms): 2,064 s on 32 vCPUs (AMD EPYC)."]}